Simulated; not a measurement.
{"formula": "ScHf2Ti3", "space_group": "P-62m", "property": "Bader charges", "method": {"name": "r²SCAN, with Bader's analysis of an all-electron density by linearised augmented plane waves (LAPW), on the structure that was relaxed by PAW", "program": "The DFT code, after a first analysis in the DFT code", "known_error": "LAPW is used since a first analysis by PAW showed a very flat density between the atoms. There a small change of the density can create, remove or multiply the electrons outside the atoms, and the DFT code warns that even a small error or strain can change an atom's charge by over 1 e. We give no figure for LAPW's own error, and these values are for one functional, one volume and one k-mesh, and for its default basis. A larger basis can still change or remove a faint maximum."}, "notes": ["A Bader charge is not an oxidation state: in a salt it's usually smaller, and in an alloy it also counts how the atoms share the space.", "Our own script averages the atoms' charges, and gives any maximum of the density on a bond between two like atoms of a non-metal or metalloid to those atoms.", "Electrons between the atoms, as in an electride, count as an atom's unless the density has a maximum there.", "The values leave out spin–orbit coupling."], "caution": "The crystal's structure or ground state is in some doubt; see the notes after the results.", "values": {"mean_charges_e": {"Sc": 1.19, "Hf": -0.81, "Ti": 0.21}, "mean_basin_volumes_Å3": {"Sc": 12.6, "Hf": 26.8, "Ti": 17.7}, "electrons_outside_the_atoms_per_formula_unit": 0.2}, "structure": {"cell": {"a": 5.372, "c": 4.817}, "sites": [["Sc", "1a", 0, 0, 0], ["Hf", "2c", "1/3", "2/3", 0], ["Ti", "3g", 0.3402, 0, 0.5]], "relaxed_in": "r²SCAN", "starting_structure": "a calculated one from the Open Quantum Materials Database"}, "ground_state": {"method": "r²SCAN", "program": "dft", "energy_above_hull_meV_per_atom": 84, "magnetic_order": "ferrimagnetic", "kind_of_order_is_decided_in_this_method": false}, "notes_on_the_results": {"notes": ["The density has maxima away from the nuclei, whose 0.20 electrons per formula unit belong to no atom.", "Those maxima are faint: on the way to a nearby nucleus the density falls by at most 0.039%. The charges of a formula unit's atoms add up to the electrons outside the atoms, and so depend on them too.", "A run by PAW on the same build, with a cutoff of 700 eV, has 0.20 electrons per formula unit outside the atoms, and the same charges within 0.01 e.", "The LAPW run was spin-polarised, and its cell of 6 atoms ended with an absolute magnetisation of 1.82 μB, for the first analysis's 1.69.", "The remaining notes are on the crystal's structure and ground state.", "The magnetic order is undecided, since the lowest states are too close to rank with confidence. DFT often gives a metal weak moments that the real one lacks, so this one's may not be real."]}, "run_times": {"this_property": ["r²SCAN single point with Bader charges (6 atoms, 810 k-points, spin-polarised): 88 s on 16 vCPUs (Intel Xeon).", "r²SCAN all-electron LAPW single point with Bader charges (6 atoms, 810 k-points, spin-polarised): 10 min on 4 vCPUs (Intel Xeon).", "r²SCAN single point with Bader charges (6 atoms, 810 k-points, spin-polarised, 700 eV cutoff): 98 s on 4 vCPUs (Intel Xeon).", "Together these used 71 vCPU-minutes."]}}